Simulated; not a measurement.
{"formula": "BiVO4", "space_group": "I4_1/a", "property": "Seebeck coefficient against doping and temperature", "of": {"carriers": "electrons"}, "method": {"name": "Boltzmann equation at a constant relaxation time, on r²SCAN's bands with spin–orbit coupling", "program": "The DFT code and BoltzTraP2 26.3.1", "known_error": "In our only tests with gaps over 1 eV in r²SCAN, on three oxides and TiCoSb, whose gaps reach 2.2 eV, it fell short of all 14 measured coefficients, typically by a third."}, "notes": ["BoltzTraP2 interpolated the bands from 380 k-points that symmetry leaves distinct, and misses further points near the edges by about 1 meV.", "Each mass is that of one parabolic band with as many electrons and the same conductivity or Seebeck coefficient.", "The values without an axis are for grains of all orientations side by side.", "While one sign of carrier conducts, the coefficient depends on how the relaxation time changes with energy, and not on its length. The second set of values has scattering in proportion to the density of states, which in doped crystals missed measurements by more, nearly always falling short, and sometimes had the wrong sign.", "Doping only moves the Fermi level in the static crystal's bands, which is crude at 10²¹ per cm³. Phonon drag and polarons are left out, and whether the crystal can be so doped or so heated isn't calculated.", "The remaining notes are on the crystal's structure and ground state.", "With spin–orbit coupling a gap in r²SCAN is usually too narrow, so it needn't be nearer the real one than the gap without."], "caution": "Some of these results are doubtful; see the notes after them.", "structure": {"origin_choice": 2, "cell": {"a": 5.121, "c": 11.621}, "sites": [["Bi", "4a", 0, 0.25, 0.125], ["V", "4b", 0, 0.25, 0.625], ["O", "16f", 0.1391, 0.0011, 0.7037]], "relaxed_in": "r²SCAN", "starting_structure": "a calculated one from the Materials Project"}, "values": {"net_doping_per_cm3": [1e+18, 1e+19, 1e+20, 1e+21], "seebeck_coefficient_microvolt_per_K": {"300 K": [-679, -480, -284, -101], "600 K": [-745, -547, -349, -154], "900 K": [-780, -582, -384, -187]}, "seebeck_coefficient_with_scattering_by_density_of_states_microvolt_per_K": {"300 K": [-636, -438, -246, -81], "600 K": [-713, -515, -317, -125], "900 K": [-751, -552, -354, -158]}, "seebeck_coefficient_by_axis_microvolt_per_K": {"a": {"300 K": [-679, -481, -285, -101], "600 K": [-744, -545, -347, -152], "900 K": [-777, -579, -381, -183]}, "c": {"300 K": [-669, -471, -276, -105], "600 K": [-768, -570, -374, -192], "900 K": [-822, -624, -426, -235]}}, "conductivity_over_relaxation_time_1e18_per_ohm_m_s": {"300 K": [0.019, 0.19, 1.9, 17], "600 K": [0.016, 0.16, 1.5, 14], "900 K": [0.013, 0.13, 1.2, 11]}, "conductivity_over_relaxation_time_by_axis_1e18_per_ohm_m_s": {"a": {"300 K": [0.027, 0.27, 2.7, 24], "600 K": [0.022, 0.22, 2.2, 20], "900 K": [0.018, 0.17, 1.7, 16]}, "c": {"300 K": [0.0033, 0.033, 0.32, 2.7], "600 K": [0.0028, 0.028, 0.28, 2.6], "900 K": [0.0027, 0.027, 0.27, 2.6]}}, "fermi_level_above_the_conduction_band_bottom_eV": {"300 K": [-0.14, -0.08, -0.02, 0.07], "600 K": [-0.34, -0.22, -0.1, 0.04], "900 K": [-0.56, -0.38, -0.2, 0.0]}, "conductivity_mass_in_electron_masses": {"300 K": [1.5, 1.5, 1.5, 1.7], "600 K": [1.8, 1.8, 1.8, 2.0], "900 K": [2.2, 2.2, 2.3, 2.5]}, "seebeck_mass_in_electron_masses": {"300 K": [4.2, 4.2, 4.2, 3.6], "600 K": [3.5, 3.5, 3.5, 3.2], "900 K": [3.1, 3.1, 3.1, 2.9]}, "highest_power_factor_over_relaxation_time_1e10_W_per_m_K2_s": {"300 K": 21, "600 K": 34, "900 K": 40}, "doping_at_that_power_factor_per_cm3": {"300 K": 4e+20, "600 K": 7e+20, "900 K": 1e+21}, "seebeck_coefficient_at_that_power_factor_microvolt_per_K": {"300 K": -168, "600 K": -183, "900 K": -187}, "gap_of_these_bands_eV": 2.28}, "ground_state": {"method": "r²SCAN", "program": "dft", "energy_above_hull_meV_per_atom": 0, "magnetic_order": "none"}, "notes_on_the_results": {"notes": ["The bands have a gap of 2.28 eV, against a gap of 2.42 eV without spin–orbit coupling.", "Within 0.3 eV of their bottom, the conduction bands have minima at a point near k = (0.49, 0.08, 0) (4 valleys). Here k is in the reciprocal axes of the conventional cell. Valleys with a barrier of under 15 meV between them count as one.", "The highest power factor is sought among the dopings of 10¹⁷ to 10²¹ per cm³ that give the coefficient the carriers' own sign, and leave the Fermi level within 0.5 eV of the gap. At 900 K it is still rising at one of those limits.", "The remaining notes are on the crystal's structure and ground state.", "The crystal's relaxation began in space group C2/c with 12 atoms in the primitive cell, and ended within 0.03 Å of the higher symmetry of space group I4_1/a.", "Without spin–orbit coupling, a wide gap in r²SCAN of an oxide of Bi is typically within about 10% of the measured edge of absorption."]}, "run_times": {"this_property": ["r²SCAN+SOC single point with band energies, 3 runs (12 atoms, 75 k-points): from 15 s (bands at 44 k-points) to 47 s (bands at 196 k-points) on 16 vCPUs (AMD EPYC), summing to 1.8 min.", "BoltzTraP2, band interpolation and Boltzmann transport (12 atoms, 10 bands, 380 irreducible k-points): 6 s on 4 vCPUs (Intel Xeon).", "BoltzTraP2, band interpolation and search for valleys (12 atoms, 10 bands, 380 irreducible k-points): 3 s on 4 vCPUs (Intel Xeon).", "Together these used 29 vCPU-minutes."]}}